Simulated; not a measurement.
{"formula": "Na2PrHoSe4", "space_group": "P2/m", "property": "band gap", "method": {"name": "HSE06, without phonons or spin–orbit coupling", "program": "our DFT code", "known_error": "In our tests on six semiconductors with 4f electrons in the core, HSE06's gap was narrower than the measured one, mostly an edge of absorption, by 0.35 eV on average and by up to 0.6."}, "notes": ["Real 4f levels can lie within the gap, and absorb light below it.", "Coordinates of k are in the reciprocal axes of the conventional cell.", "The remaining notes are on the crystal's structure and ground state.", "Pr and Ho are calculated as trivalent, with their 4f electrons held in the core, so those moments and levels are left out. Their PAW files are pslibrary's, regenerated with an added f projector that was set by agreement with VASP."], "values": {"band_gap_eV": 2.52, "gap_type": "direct", "valence_top_at": "Γ", "conduction_bottom_at": "Γ", "least_direct_gap_eV": 2.52}, "structure": {"cell": {"a": 7.254, "b": 4.181, "c": 7.288, "beta": 109.34}, "sites": [["Na", "1a", 0, 0, 0], ["Na", "1e", 0.5, 0.5, 0], ["Pr", "1f", 0, 0.5, 0.5], ["Ho", "1g", 0.5, 0, 0.5], ["Se", "2m", 0.2572, 0, 0.7394], ["Se", "2n", 0.2653, 0.5, 0.266]], "relaxed_in": "r²SCAN+rVV10", "starting_structure": "a calculated one from the Alexandria database"}, "ground_state": {"method": "r²SCAN+rVV10", "program": "our DFT code", "energy_above_hull_meV_per_atom": 9, "band_gap_eV": 2.08, "magnetic_order_without_4f_moments": "none"}, "notes_on_the_results": {"notes": ["The conduction bands are as low at the zone-boundary point k = (0.5, 0.5, −0.5), to within 0.01 eV."]}, "run_times": {"this_property": ["Our DFT code, HSE06 single point with band energies (8 atoms, 48 k-points, bands at 4 k-points): 3.2 min on 16 vCPUs (Intel Xeon)."]}}